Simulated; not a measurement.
{"formula": "CaLaRh2In4", "space_group": "Amm2", "property": "Bader charges", "method": {"name": "r²SCAN, with Bader's analysis of the density", "program": "our DFT code", "known_error": "In our tests on over 100 crystals, our DFT code's and VASP's mean charges of an element differed by 0.01 e in the median, and by about 0.3 e at most, in perchlorates, where our DFT code's match a calculation with all the electrons."}, "notes": ["Sites are numbered by element in the order of the structure's list, and are given only where an element's atoms differ by 0.05 e or more.", "A Bader charge is not an oxidation state: in a salt it's usually smaller, and in an alloy it also counts how the atoms share the space.", "Our own script averages the atoms' charges, and gives any maximum of the density on a bond between two like atoms of a non-metal or metalloid to those atoms.", "Electrons between the atoms, as in an electride, count as an atom's unless the density has a maximum there."], "structure": {"cell": {"a": 7.991, "b": 4.47, "c": 10.167}, "sites": [["Ca", "2a", 0, 0, 0], ["La", "2b", 0.5, 0, 0.1225], ["Rh", "2a", 0, 0, 0.2773], ["Rh", "2b", 0.5, 0, 0.858], ["In", "4c", 0.1935, 0, 0.7147], ["In", "4c", 0.2956, 0, 0.4136]], "relaxed_in": "r²SCAN", "starting_structure": "a calculated one from the Open Quantum Materials Database"}, "values": {"mean_charges_e": {"Ca": 1.36, "La": 1.39, "Rh": -1.22, "In": -0.08}, "charges_of_unlike_sites_e": {"Rh1": -1.26, "Rh2": -1.18}, "mean_basin_volumes_Å3": {"Ca": 14.3, "La": 23.0, "Rh": 23.8, "In": 24.2}}, "ground_state": {"method": "r²SCAN", "program": "our DFT code", "energy_above_hull_meV_per_atom": 0, "magnetic_order": "none"}, "run_times": {"this_property": ["Our DFT code, r²SCAN single point with Bader charges (8 atoms, 480 k-points): 49 s on 4 vCPUs (AMD EPYC)."]}}